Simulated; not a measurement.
{"formula": "Fr2LiLuI6", "space_group": "Fm-3m", "property": "electric field gradients and quadrupole couplings", "method": {"name": "r²SCAN+rVV10", "program": "dft", "known_error": "In our tests on 74 crystals, 83 quadrupole couplings of various elements lay typically 10% from the measured ones, and within 25% four times in five, though small ones can be far off."}, "notes": ["The gradients are for atoms at rest. Vzz is the tensor's principal value of largest size. A coupling is the size of eQVzz/h, for the isotope's tabulated quadrupole moment Q (Stone, IAEA, INDC(NDS)-0833, 2021).", "Spin–orbit coupling is left out, which can move the gradients at and beside Lu and I. In our tests it moved some heavy elements' by next to nothing, and Bi's in Bi₂Se₃ by over half.", "The remaining notes are on the crystal's structure and ground state.", "Nearly all the compounds of Fr from which the hull is built are copies of like elements' compounds, so a missing competing phase is likelier than usual.", "The gap of a halide in r²SCAN+rVV10 is typically 25 to 35% too narrow, by our tests.", "With spin–orbit coupling a gap in r²SCAN+rVV10 is usually too narrow, so it needn't be nearer the real one than the gap without."], "values": {"sites": {"Fr": {"Vzz_1e21_V_per_m2": 0.0}, "Li": {"Vzz_1e21_V_per_m2": 0.0}, "Lu": {"Vzz_1e21_V_per_m2": 0.0}, "I": {"Vzz_1e21_V_per_m2": 19.5, "asymmetry": 0.0, "Vzz_axis": "along ⟨100⟩ (along its bonds to Li and Lu)", "isotope": "127I", "quadrupole_coupling_size_MHz": 324, "highest_NQR_line_MHz": 97.3}}}, "structure": {"cell": {"a": 11.821}, "sites": [["Fr", "8c", 0.25, 0.25, 0.25], ["Li", "4a", 0, 0, 0], ["Lu", "4b", 0.5, 0.5, 0.5], ["I", "24e", 0.2502, 0, 0]], "relaxed_in": "r²SCAN+rVV10", "starting_structure": "a guess, made by putting other elements into another crystal's structure, with its cell estimated from like compounds, by learned potentials and a fit to DFT's volumes"}, "ground_state": {"method": "r²SCAN+rVV10", "program": "dft", "energy_above_hull_meV_per_atom": 0, "magnetic_order": "none"}, "notes_on_the_results": {"notes": ["Among the atoms of I, Vzz lies along 3 different directions.", "By Löwdin's projections, I's p orbital along the axis of Vzz holds 1.75 electrons, and the two across it 1.88 each on average. These counts move charge from anions to cations, so they compare only between sites with like neighbours, and to about 0.03 electron. In our tests an imbalance of under 0.2 electron followed the gradient poorly."]}, "run_times": {"this_property": ["r²SCAN+rVV10 single point with electric field gradients (10 atoms, 5×5×5 k-mesh): 21 s on 4 vCPUs (Intel Xeon).", "r²SCAN+rVV10 single point (10 atoms, 5×5×5 k-mesh): 29 s on 4 vCPUs (Intel Xeon).", "Together these used 3.3 vCPU-minutes."]}}